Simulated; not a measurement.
{"series": "Co adatoms at steps of Mg", "what_changes": "the step", "about": "These values are gathered from the members' own records, and the series may have further members that aren't given here. A pair of members is compared in the methods that have both. The methods disagree on it if two put it in opposite orders, each by more than any stated margin, and it's otherwise too close to tell if one is within that margin. Signs are counted likewise. A percentage is null where the mean size is within the margin. Agreement between methods doesn't show that they're right.", "quantities": [{"quantity": "barrier for hopping along the step's foot, in eV", "methods_and_checks": ["Plane-wave PAW in the DFT code. Sites and paths were searched on a learned potential that was corrected to each member's first method, and were converged in every semilocal one, while any hybrid's values are single points. The steps lie only four to six rows apart, and wider terraces weren't tried. That, the slab's thinness and its k-mesh can each move a small value by a large part of itself. A barrier for hopping is the highest saddle on the lowest route that was found from the adatom's lowest site to a copy of it, less that site's energy. Against 5 measured barriers along steps, r²SCAN+rVV10's median error is 35% (0.27 eV), and against 10 measured Ehrlich–Schwoebel barriers it is 0.15 eV (120% of their mean size), with 0.68 eV the worst. PBEsol's are 39% and 136%, and RPBE's 30% and 98%. Always guessing the median measured value would err by 18% and 0.05 eV (44%), so both miss our marks. It was noticed afterwards that one measured descent probably counts from a trap at the step's brink. Counted so, r²SCAN+rVV10's median error falls to 0.10 eV (85%), which still misses. Real steps have kinks, at which descent can be easier."], "members": [{"member": "a B step (with a triangular microfacet) of Mg(0001)", "note": "Its own record lists a doubt, and the adatom is only metastable on the surface.", "r²SCAN+rVV10": 0.258, "PBEsol": 0.291, "RPBE": 0.242}, {"member": "an A step (with a square microfacet) of Mg(0001)", "note": "Its own record lists a doubt, and the adatom is only metastable on the surface.", "r²SCAN+rVV10": 0.561, "PBEsol": 0.718, "RPBE": 0.544}], "agreement": {"margin": 0.02, "all methods": {"on_each_member's_sign": {"agree": 2, "disagree": 0}, "on_each_pair's_order": {"agree": 1, "disagree": 0}}, "PBEsol against r²SCAN+rVV10": {"on_each_member's_sign": {"agree": 2, "disagree": 0}, "on_each_pair's_order": {"agree": 1, "disagree": 0}, "mean_difference": 0.095, "mean_absolute_difference_as_percent_of_the_mean_size": 23.2, "mean_absolute_difference_in_changes_between_members_as_percent_of_their_mean_size": 40.9}, "RPBE against r²SCAN+rVV10": {"on_each_member's_sign": {"agree": 2, "disagree": 0}, "on_each_pair's_order": {"agree": 1, "disagree": 0}, "mean_difference": -0.0165, "mean_absolute_difference_as_percent_of_the_mean_size": 4.0, "mean_absolute_difference_in_changes_between_members_as_percent_of_their_mean_size": 0.3}}}, {"quantity": "Ehrlich–Schwoebel barrier, by a hop, in eV", "methods_and_checks": ["Plane-wave PAW in the DFT code. Sites and paths were searched on a learned potential that was corrected to each member's first method, and were converged in every semilocal one, while any hybrid's values are single points. The steps lie only four to six rows apart, and wider terraces weren't tried. That, the slab's thinness and its k-mesh can each move a small value by a large part of itself. An Ehrlich–Schwoebel barrier is the descent's saddle less that of the terrace's hop. Against 5 measured barriers along steps, r²SCAN+rVV10's median error is 35% (0.27 eV), and against 10 measured Ehrlich–Schwoebel barriers it is 0.15 eV (120% of their mean size), with 0.68 eV the worst. PBEsol's are 39% and 136%, and RPBE's 30% and 98%. Always guessing the median measured value would err by 18% and 0.05 eV (44%), so both miss our marks. It was noticed afterwards that one measured descent probably counts from a trap at the step's brink. Counted so, r²SCAN+rVV10's median error falls to 0.10 eV (85%), which still misses. Real steps have kinks, at which descent can be easier."], "members": [{"member": "a B step (with a triangular microfacet) of Mg(0001)", "note": "Its own record lists a doubt, and the adatom is only metastable on the surface.", "r²SCAN+rVV10": 0.394, "PBEsol": 0.534, "RPBE": 0.287}, {"member": "an A step (with a square microfacet) of Mg(0001)", "note": "Its own record lists a doubt, and the adatom is only metastable on the surface.", "r²SCAN+rVV10": 0.304, "RPBE": 0.236}], "agreement": {"margin": 0.02, "all methods": {"on_each_member's_sign": {"agree": 2, "disagree": 0}, "on_each_pair's_order": {"agree": 1, "disagree": 0}}, "RPBE against r²SCAN+rVV10": {"on_each_member's_sign": {"agree": 2, "disagree": 0}, "on_each_pair's_order": {"agree": 1, "disagree": 0}, "mean_difference": -0.0875, "mean_absolute_difference_as_percent_of_the_mean_size": 25.1, "mean_absolute_difference_in_changes_between_members_as_percent_of_their_mean_size": 43.3}}}, {"quantity": "Ehrlich–Schwoebel barrier, by exchange, in eV", "methods_and_checks": ["Plane-wave PAW in the DFT code. Sites and paths were searched on a learned potential that was corrected to each member's first method, and were converged in every semilocal one, while any hybrid's values are single points. The steps lie only four to six rows apart, and wider terraces weren't tried. That, the slab's thinness and its k-mesh can each move a small value by a large part of itself. An Ehrlich–Schwoebel barrier is the descent's saddle less that of the terrace's hop. Against 5 measured barriers along steps, r²SCAN+rVV10's median error is 35% (0.27 eV), and against 10 measured Ehrlich–Schwoebel barriers it is 0.15 eV (120% of their mean size), with 0.68 eV the worst. PBEsol's are 39% and 136%, and RPBE's 30% and 98%. Always guessing the median measured value would err by 18% and 0.05 eV (44%), so both miss our marks. It was noticed afterwards that one measured descent probably counts from a trap at the step's brink. Counted so, r²SCAN+rVV10's median error falls to 0.10 eV (85%), which still misses. Real steps have kinks, at which descent can be easier."], "members": [{"member": "a B step (with a triangular microfacet) of Mg(0001)", "note": "Its own record lists a doubt, and the adatom is only metastable on the surface.", "r²SCAN+rVV10": 0.009, "RPBE": -0.125}, {"member": "an A step (with a square microfacet) of Mg(0001)", "note": "Its own record lists a doubt, and the adatom is only metastable on the surface.", "r²SCAN+rVV10": -0.175, "RPBE": -0.165}], "agreement": {"margin": 0.02, "RPBE against r²SCAN+rVV10": {"on_each_member's_sign": {"agree": 1, "disagree": 0, "too_close_to_tell": 1}, "on_each_pair's_order": {"agree": 1, "disagree": 0}, "mean_difference": -0.062, "mean_absolute_difference_as_percent_of_the_mean_size": 78.3, "mean_absolute_difference_in_changes_between_members_as_percent_of_their_mean_size": 78.3}}}, {"quantity": "energy at the step's foot, from the terrace, in eV", "methods_and_checks": ["Plane-wave PAW in the DFT code. Sites and paths were searched on a learned potential that was corrected to each member's first method, and were converged in every semilocal one, while any hybrid's values are single points. The steps lie only four to six rows apart, and wider terraces weren't tried. That, the slab's thinness and its k-mesh can each move a small value by a large part of itself. It is negative where the step's foot binds the adatom more strongly than the terrace does. It wasn't checked against measurements."], "members": [{"member": "a B step (with a triangular microfacet) of Mg(0001)", "note": "Its own record lists a doubt, and the adatom is only metastable on the surface.", "r²SCAN+rVV10": -0.846, "PBEsol": -1.007, "RPBE": -0.773}, {"member": "an A step (with a square microfacet) of Mg(0001)", "note": "Its own record lists a doubt, and the adatom is only metastable on the surface.", "r²SCAN+rVV10": -0.887, "PBEsol": -1.068, "RPBE": -0.824}], "agreement": {"margin": 0.02, "all methods": {"on_each_member's_sign": {"agree": 2, "disagree": 0}, "on_each_pair's_order": {"agree": 1, "disagree": 0}}, "PBEsol against r²SCAN+rVV10": {"on_each_member's_sign": {"agree": 2, "disagree": 0}, "on_each_pair's_order": {"agree": 1, "disagree": 0}, "mean_difference": -0.171, "mean_absolute_difference_as_percent_of_the_mean_size": 19.7, "mean_absolute_difference_in_changes_between_members_as_percent_of_their_mean_size": 48.8}, "RPBE against r²SCAN+rVV10": {"on_each_member's_sign": {"agree": 2, "disagree": 0}, "on_each_pair's_order": {"agree": 1, "disagree": 0}, "mean_difference": 0.068, "mean_absolute_difference_as_percent_of_the_mean_size": 7.8, "mean_absolute_difference_in_changes_between_members_as_percent_of_their_mean_size": 24.4}}}, {"quantity": "adsorption energy at the step's foot, in eV", "methods_and_checks": ["Plane-wave PAW in the DFT code. Sites and paths were searched on a learned potential that was corrected to each member's first method, and were converged in every semilocal one, while any hybrid's values are single points. The steps lie only four to six rows apart, and wider terraces weren't tried. That, the slab's thinness and its k-mesh can each move a small value by a large part of itself. An adsorption energy is from the clean slab and the free atom, and is negative where the atom binds. Against 26 measured adsorption energies of metal atoms, nearly all on metals, r²SCAN+rVV10's median error is 26% (0.53 eV; always guessing the measured median gives 15%), and it binds too strongly in 21. That misses our mark of 10%."], "members": [{"member": "a B step (with a triangular microfacet) of Mg(0001)", "note": "Its own record lists a doubt, and the adatom is only metastable on the surface.", "r²SCAN+rVV10": -3.291, "PBEsol": -3.87, "RPBE": -2.831}, {"member": "an A step (with a square microfacet) of Mg(0001)", "note": "Its own record lists a doubt, and the adatom is only metastable on the surface.", "r²SCAN+rVV10": -3.352, "PBEsol": -3.968, "RPBE": -2.903}], "agreement": {"margin": 0.02, "all methods": {"on_each_member's_sign": {"agree": 2, "disagree": 0}, "on_each_pair's_order": {"agree": 1, "disagree": 0}}, "PBEsol against r²SCAN+rVV10": {"on_each_member's_sign": {"agree": 2, "disagree": 0}, "on_each_pair's_order": {"agree": 1, "disagree": 0}, "mean_difference": -0.598, "mean_absolute_difference_as_percent_of_the_mean_size": 18.0, "mean_absolute_difference_in_changes_between_members_as_percent_of_their_mean_size": 60.7}, "RPBE against r²SCAN+rVV10": {"on_each_member's_sign": {"agree": 2, "disagree": 0}, "on_each_pair's_order": {"agree": 1, "disagree": 0}, "mean_difference": 0.454, "mean_absolute_difference_as_percent_of_the_mean_size": 13.7, "mean_absolute_difference_in_changes_between_members_as_percent_of_their_mean_size": 18.0}}}]}